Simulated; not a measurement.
{"formula": "Hf4Rh3Zn", "space_group": "I4/mmm", "property": "Bader charges", "method": {"name": "r²SCAN, with Bader's analysis of the density", "program": "our DFT code", "known_error": "In our tests on over 100 crystals, our DFT code's and VASP's mean charges of an element differed by 0.01 e in the median, and by about 0.3 e at most, in perchlorates, where our DFT code's match a calculation with all the electrons."}, "notes": ["Sites are numbered by element in the order of the structure's list, and are given only where an element's atoms differ by 0.05 e or more.", "A Bader charge is not an oxidation state: in a salt it's usually smaller, and in an alloy it also counts how the atoms share the space.", "Our own script averages the atoms' charges, and gives any maximum of the density on a bond between two like atoms of a non-metal or metalloid to those atoms.", "Electrons between the atoms, as in an electride, count as an atom's unless the density has a maximum there.", "The values leave out spin–orbit coupling."], "values": {"mean_charges_e": {"Hf": 1.56, "Rh": -1.87, "Zn": -0.62}, "charges_of_unlike_sites_e": {"Rh1": -2.1, "Rh2": -1.75}, "mean_basin_volumes_Å3": {"Hf": 14.0, "Rh": 22.9, "Zn": 16.1}}, "structure": {"cell": {"a": 4.641, "c": 13.076}, "sites": [["Hf", "8g", 0, 0.5, 0.1258], ["Rh", "2a", 0, 0, 0], ["Rh", "4e", 0, 0, 0.27], ["Zn", "2b", 0, 0, 0.5]], "relaxed_in": "r²SCAN", "starting_structure": "a calculated one from the Alexandria database"}, "ground_state": {"method": "r²SCAN", "program": "our DFT code", "energy_above_hull_meV_per_atom": 69, "magnetic_order": "none"}, "run_times": {"this_property": ["Our DFT code, r²SCAN single point with Bader charges (8 atoms, 800 k-points): 61 s on 4 vCPUs (Intel Xeon)."]}}